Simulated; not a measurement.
{"formula": "ScTiZn2", "space_group": "Fm-3m", "property": "plasma frequency and Fermi velocity", "method": {"name": "r²SCAN", "program": "The DFT code and BoltzTraP2 26.3.1", "known_error": "In our tests on 28 metals, its plasma frequencies missed the measured ones by 13% in the median and were mostly too high, most of all in the magnets Fe and FeSn, at 1.7 and 2.6 times the measured."}, "notes": ["BoltzTraP2 interpolated the bands from 356 irreducible k-points. The sums over the Fermi surface are at 300 K, without spin–orbit coupling, averaged over magnetic domains. The plasma frequency is Drude's, unscreened. All electrons are taken to have one mean free path λ, which isn't calculated. Correlations that make electrons heavier are left out.", "These are the figures of the magnetic order that is given, and can change much with that order.", "The remaining notes are on the crystal's structure and ground state.", "r²SCAN can give a metal moments that are too large, or that the real one lacks, and can choose the wrong order."], "caution": "The crystal's structure or ground state is in some doubt; see the notes after the results.", "structure": {"cell": {"a": 6.478}, "sites": [["Sc", "4a", 0, 0, 0], ["Ti", "4b", 0.5, 0.5, 0.5], ["Zn", "8c", 0.25, 0.25, 0.25]], "relaxed_in": "r²SCAN", "starting_structure": "a calculated one from the Open Quantum Materials Database"}, "values": {"plasma_frequency_eV": 3.17, "rms_fermi_velocity_1e5_m_per_s": 3.86, "resistivity_times_mean_free_path_1e-16_ohm_m2": 20.1}, "ground_state": {"method": "r²SCAN", "program": "dft", "energy_above_hull_meV_per_atom": 39, "magnetic_order": "antiferromagnetic"}, "notes_on_the_results": {"notes": ["On their own k-mesh, these sums have 0.44 states per eV and atom at the Fermi level.", "The remaining notes are on the crystal's structure and ground state.", "In its magnetic order, a distortion strains the crystal by up to 1.2%, which is averaged out in the structure that is given."]}, "run_times": {"this_property": ["r²SCAN single point with band energies, 5 runs (8 atoms, 640 k-points, spin-polarised): from 6 s (bands at 60 k-points) to 23 s (bands at 320 k-points) on 16 vCPUs, summing to 65 s.", "BoltzTraP2, band interpolation and Boltzmann transport, 3 runs (8 atoms): from 6 s (10 bands, 60 irreducible k-points) to 8 s (14 bands, 356 irreducible k-points) on 4 vCPUs (AMD EPYC), summing to 20 s.", "Together these used 19 vCPU-minutes."]}}